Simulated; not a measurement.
{"material": "amorphous In₄₂Zn₃₃Sn₂₅ oxide", "nominal_atomic_percent": {"In": 17.07, "O": 59.35, "Sn": 10.16, "Zn": 13.41}, "how_its_cells_were_made": "The learned potential PET-MAD-S 1.6 cooled 6 melts of about 98 atoms (starting temperature 3300 to 3800 K) at 73 to 250 K/ps, with its pressure corrected to DFT's, to 45% of their starting temperature, and then to 300 K in a few ps. VASP, in r²SCAN+rVV10 without spin, then relaxed each glass's atoms and volume at 0 K. Springs kept the hot anions from pairing. So fast a quench leaves more disorder than a real glass has, and the composition may really crystallise or unmix.", "cells": 6, "density": {"method": "The volume that VASP's r²SCAN+rVV10 gave after the learned potential's quench.", "known_error": "It was 4% from the measured density (root mean square) in 45 oxide glasses and dense films.", "g_per_cm3": 6.52}, "thermal_conductivity": {"method": "Calculated by the harmonic theory of Allen and Feldman, in r²SCAN+rVV10 without spin, by our plane-wave PAW DFT code. That relaxed each cell's atoms again at its volume, to 0.003 eV/Å, and found its force constants by perturbation theory, at 500 eV and Γ. They were interpolated to 4×4×4 wavevectors, with the long-ranged forces of the Born charges. A mode's diffusivity sums its couplings to the others by the heat flux, and we gave that sum's delta function a Gaussian's standard deviation of 0.94 to 1 meV, which is four spacings of the lower half of the modes. The modes have Bose–Einstein statistics, and the structure is frozen at every temperature. Anharmonicity, the long free paths of sound waves, any electrons' heat and a film's interfaces are left out.", "known_error": "It usually reads low, and it failed its check on films. For about 55 bulk oxide glasses at room temperature, it gave a median 0.8 of the measured value, and 0.65 to 1.1 for eight in ten. About a quarter of those were measured as diffusivities, which we multiplied by our own heat capacities. For 19 oxide and nitride films the median was 0.8 too, but that range was 0.5 to 1.6, and it predicted the changes between one laboratory's films no better than assuming none. In–Zn and In–Ga–Zn oxides read 0.45 to 0.75, and no oxide of Hf or Zr could be checked. Other temperatures are nearly unchecked, and the cold values can be much lower still, as Si₃N₄'s was at 100 K.", "numerical_tests": "In tests on three to fourteen oxide cells each, other k-points, a higher cutoff or HSE06 moved the value at 300 K by under 2%. Twice the atoms moved Al₂O₃'s by 2%, and SiO₂'s by −1 ± 8%. VASP's force constants, with our own sum, agreed within 3% in two cells.", "at_300_k_w_per_m_k": 0.803, "its_standard_error_over_the_cells": 0.01, "by_cell_at_300_k_w_per_m_k": {"1": 0.797, "2": 0.808, "3": 0.797, "4": 0.837, "5": 0.818, "6": 0.765}, "thermal_diffusivity_at_300_k_mm2_per_s": 0.313, "by_temperature_w_per_m_k": {"100 K": 0.457, "150 K": 0.598, "200 K": 0.694, "250 K": 0.759, "300 K": 0.803, "400 K": 0.857, "500 K": 0.886, "600 K": 0.903}}, "minimum_thermal_conductivity": {"method": "Cahill and Pohl's formula, for comparison, with the speeds of sound from Voigt's averages of VASP's r²SCAN+rVV10 elastic constants. For those a learned potential proposed how the ions follow a strain.", "known_error": "For about 75 oxides and nitrides, the value at 300 K was a median 1.0 times the measured one, and 0.7 to 1.6 for eight in ten. Such cells' Young's moduli average about a fifth under the measured ones, so the speeds are probably a tenth low.", "longitudinal_and_transverse_speeds_km_per_s": [5.08, 2.5], "at_300_k_w_per_m_k": 0.92, "at_high_temperature_w_per_m_k": 1.0}, "thermodynamics": {"method": "Our harmonic sums over the same r²SCAN+rVV10 modes of our DFT code, at constant volume.", "known_error": "They weren't checked against measurements. They leave out anharmonicity, expansion, the glass transition and the configurational entropy.", "heat_capacity_j_per_g_k": {"100 K": 0.179, "150 K": 0.259, "200 K": 0.319, "250 K": 0.363, "300 K": 0.394, "400 K": 0.433, "500 K": 0.454, "600 K": 0.467}, "vibrational_entropy_at_300_k_j_per_k_and_mole_of_atoms": 22.1, "zero_point_energy_mev_per_atom": 61.5}, "vibrations": {"method": "Our sums over the same harmonic r²SCAN+rVV10 modes and Allen–Feldman diffusivities of our DFT code, with the cells pooled. A participation ratio is 1 where all atoms share a mode's energy equally.", "known_error": "They weren't checked against measurements. In four cells of various glasses, VASP's wavenumbers agreed within about 5 cm⁻¹ (root mean square). So small a cell describes the lowest band poorly, and overstates a localised mode's participation ratio.", "columns": ["per cent of the modes", "their mean diffusivity in mm²/s", "per cent of the conductivity at 300 K", "their mean participation ratio at Γ", "per cent of the infrared intensity at Γ, by the Born charges of every cell"], "by_wavenumber_per_cm": {"0 to 50": [2.0, 0.809, 6.4, 0.16, 0.3], "50 to 100": [9.5, 0.459, 17.5, 0.29, 1.4], "100 to 150": [12.6, 0.396, 19.6, 0.33, 2.8], "150 to 200": [10.1, 0.38, 14.6, 0.37, 4.5], "200 to 250": [8.9, 0.293, 9.6, 0.38, 5.3], "250 to 300": [7.3, 0.205, 5.2, 0.35, 8.6], "300 to 350": [6.2, 0.195, 4.0, 0.27, 11.9], "350 to 400": [6.0, 0.228, 4.2, 0.25, 14.2], "400 to 450": [6.5, 0.258, 4.8, 0.26, 14.9], "450 to 500": [6.7, 0.257, 4.6, 0.26, 13.0], "500 to 550": [6.2, 0.249, 3.8, 0.27, 7.7], "550 to 600": [6.3, 0.212, 3.0, 0.23, 6.6], "600 to 650": [5.3, 0.164, 1.7, 0.17, 4.0], "650 to 700": [3.7, 0.092, 0.6, 0.1, 2.7], "700 to 750": [2.4, 0.04, 0.2, 0.05, 1.7], "750 to 800": [0.4, 0.014, 0.0, 0.02, 0.5], "800 to 850": [0.1, 0.006, 0.0, 0.02, 0.0]}}, "dielectric_response": {"method": "Perturbation theory in r²SCAN+rVV10 by our DFT code, on a shifted 2×2×2 mesh, with the ions' part from the harmonic modes at Γ. One soft mode can dominate that part in a cell, so these are medians over every cell.", "known_error": "These weren't themselves checked against measurements. In 356 oxide cells both constants were a median 2% above those of a method in VASP, whose static constant erred by about 25% against measured oxides. That one was 1.6 to 1.8 times too high for five of nine films with much La or Zr, and only 0.4 to 0.6 of the four highest measured constants, those of Nb₂O₅, SrTa₂O₆, LaLuO₃ and a bismuth borate.", "electronic_dielectric_constant": 4.42, "static_dielectric_constant": 16.9, "mean_born_charges_e": {"In": 3.26, "O": -2.11, "Sn": 4.0, "Zn": 2.18}}, "notes_on_the_results": {"remarks": ["2 of the 6 melts showed Bragg peaks at first, and ended amorphous only when cooled again, faster."]}, "run_times": ["r²SCAN+rVV10 relaxation, perturbation theory with a field and Allen–Feldman sums in our DFT code, 6 runs (96 to 103 atoms): 551 to 762 s each on 16 vCPUs (AMD EPYC)."]}